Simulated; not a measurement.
{"series": "Ir(EtCp)* (EtCp is ethylcyclopentadienyl, C7H9), on the clean faces of conductors", "what_changes": "the face", "about": "These values are gathered from the members' own records, and the series may have further members that aren't given here. A pair of members is compared in the methods that have both. The methods disagree on it if two put it in opposite orders, each by more than any stated margin, and it's otherwise too close to tell if one is within that margin. Signs are counted likewise. A percentage is null where the mean size is within the margin. Agreement between methods doesn't show that they're right.", "quantities": [{"quantity": "the energy of Ir(solid) + 7 CH4(g) → Ir(EtCp)* + 9.5 H2(g), in eV", "methods_and_checks": ["Plane-wave PAW DFT. rev-vdW-DF2 made the structures and vibrations, from starts that learned potentials proposed, and r²SCAN+rVV10, optB88-vdW and RPBE are single points on those structures. optB88-vdW is close kin to rev-vdW-DF2, so their agreement shows little, and RPBE has no dispersion, so it binds large fragments too weakly. A star marks what is adsorbed. Each fragment is alone in its cell on a clean face, where a film that grows is crowded and rough. Energies are electronic, with no zero-point energy unless they say so. Against 9 binding energies of H, O and small molecules on Ru, Rh and Ir, derived from measurements, the mean absolute error was 0.33 eV (29% of the mean size) in rev-vdW-DF2, 0.49 (43%) in r²SCAN+rVV10, 0.33 (29%) in optB88-vdW and 0.29 (25%) in RPBE. In rev-vdW-DF2, all of them were too strong. RPBE's error is mostly that of NH₃ and two alkanes, which it binds too weakly or not at all. In rev-vdW-DF2, 7 differences between them of over 0.2 eV (0.61 on average) were 25% off, and 100% had the right sign. So rev-vdW-DF2 missed our pass mark (0.2 eV and 25%, with differences under 50% off and 85% right in sign). Trends between faces are barely tested. No measured case had a halogen, a precursor or a large ligand, or was on Mo or a compound. In all 26 whole reactions that were checked against tabulated enthalpies (of metal halides, carbonyls and RuO₄), all four methods put the way from the gaseous precursor to the film too far uphill, by a mean 1.6 to 1.9 eV a molecule (47% to 57% of the mean size). Their spread doesn't show this error, and how it's shared among the steps is unknown."], "members": [{"member": "Ir(100)", "rev-vdW-DF2": 4.77, "r²SCAN+rVV10": 5.3, "optB88-vdW": 4.72, "RPBE": 6.59}, {"member": "Ir(111)", "rev-vdW-DF2": 5.8, "r²SCAN+rVV10": 6.41, "optB88-vdW": 5.73, "RPBE": 7.6}, {"member": "Ir(211)", "note": "It has a ring that lies on the slab, and holds its Ir by only one carbon, so it's well on the way to splitting.", "rev-vdW-DF2": 4.55, "r²SCAN+rVV10": 5.02, "optB88-vdW": 4.61, "RPBE": 6.92}, {"member": "IrAl(110)", "rev-vdW-DF2": 6.31, "r²SCAN+rVV10": 7.0, "optB88-vdW": 6.22, "RPBE": 8.03}, {"member": "IrSi(011)", "rev-vdW-DF2": 5.65, "r²SCAN+rVV10": 6.1, "optB88-vdW": 5.71, "RPBE": 7.21}], "agreement": {"margin": 0.05, "all methods but RPBE": {"on_each_member's_sign": {"agree": 5, "disagree": 0}, "on_each_pair's_order": {"agree": 9, "disagree": 0, "too_close_to_tell": 1}}, "all methods": {"on_each_member's_sign": {"agree": 5, "disagree": 0}, "on_each_pair's_order": {"agree": 8, "disagree": 1, "too_close_to_tell": 1}}, "r²SCAN+rVV10 against rev-vdW-DF2": {"on_each_member's_sign": {"agree": 5, "disagree": 0}, "on_each_pair's_order": {"agree": 10, "disagree": 0}, "mean_difference": 0.55, "mean_absolute_difference_as_percent_of_the_mean_size": 10.2, "mean_absolute_difference_in_changes_between_members_as_percent_of_their_mean_size": 13.6}, "optB88-vdW against rev-vdW-DF2": {"on_each_member's_sign": {"agree": 5, "disagree": 0}, "on_each_pair's_order": {"agree": 9, "disagree": 0, "too_close_to_tell": 1}, "mean_difference": -0.018, "mean_absolute_difference_as_percent_of_the_mean_size": 1.2, "mean_absolute_difference_in_changes_between_members_as_percent_of_their_mean_size": 9.5}, "RPBE against rev-vdW-DF2": {"on_each_member's_sign": {"agree": 5, "disagree": 0}, "on_each_pair's_order": {"agree": 9, "disagree": 1}, "mean_difference": 1.85, "mean_absolute_difference_as_percent_of_the_mean_size": 34.2, "mean_absolute_difference_in_changes_between_members_as_percent_of_their_mean_size": 37.8}}}]}